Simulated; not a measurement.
{"formula": "Sr6CaMg5", "space_group": "Cmmm", "property": "core-level shift in X-ray photoemission", "of": {"line": "Ca 2p", "reference": "calcium, in space group 225"}, "method": {"name": "r²SCAN without spin–orbit coupling, with a core electron lifted to the Fermi level on one atom in a supercell of 72 atoms, and the valence electrons relaxed (ΔSCF). Our own script subtracts the reference crystal's result", "program": "VASP 6.6.1", "known_error": "In our tests on 43 lines of metals it missed the measured shifts by 0.3 eV on average, and Pd's and Pt's in intermetallics were about 0.6 too high."}, "notes": ["A positive shift is a higher binding energy than the reference's. The initial-state part is from the level's depth in the ground state, and the screening part is positive where the hole is screened less well than in the reference. Satellites, vibrations and surfaces are left out.", "The level's depth is from the crystal's own cell, and the screening part from two runs of the supercell with the same settings, with the hole and without. There the hole's atom is a species of its own, and the others may have softer PAW files.", "The reference was calculated at its measured structure."], "values": {"binding_energy_from_the_fermi_level_eV": 346.17, "binding_energy_shift_eV": -0.03, "initial_state_part_eV": 0.11, "screening_part_eV": -0.14, "counted_from": "the Fermi level", "reference_counted_from": "the Fermi level"}, "structure": {"cell": {"a": 6.004, "b": 18, "c": 8.631}, "sites": [["Sr", "4k", 0, 0, 0.2675], ["Sr", "8n", 0, 0.3271, 0.2566], ["Ca", "2b", 0.5, 0, 0], ["Mg", "2c", 0.5, 0, 0.5], ["Mg", "4i", 0, 0.1568, 0], ["Mg", "4j", 0, 0.1657, 0.5]], "relaxed_in": "r²SCAN", "starting_structure": "a calculated one from the Alexandria database"}, "ground_state": {"method": "r²SCAN", "program": "our DFT code", "energy_above_hull_meV_per_atom": 57, "magnetic_order": "none"}, "run_times": {"this_property": ["VASP, r²SCAN ground state with its core levels, 2 runs: 11 s (1 atom, 17×17×17 k-mesh) and 2.2 min (12 atoms, 192 k-points) on 16 vCPUs.", "VASP, r²SCAN ΔSCF core-level binding energy from a ground state and a core-hole run, 2 runs: 15 min (27 atoms, 3×3×3 k-mesh) and 2.3 h (72 atoms, 2×2×2 k-mesh) on 16 vCPUs (AMD EPYC).", "Together these used 42 vCPU-hours.", "Its runs, timed or not, include those on its reference."]}}